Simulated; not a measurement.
{"formula": "La2Pd2Ge", "space_group": "C2/c", "property": "relaxed structure and formation energy", "method": {"name": "r²SCAN", "program": "dft", "known_error": "On alloys and other crystals with few anions or none in our tests, it missed measured formation enthalpies by 0.05 eV per atom and volumes by 1.5% on average. Its competing phases and elements may have used any of our builds. Put on one zero, their energies agreed within 0.13 meV per atom in nine of ten, but about one magnetic run in fifty ended in another state."}, "notes": ["A learned potential took the relaxation's first steps, and DFT finished it. No distortion of lower symmetry was looked for, except any that an order of spins or orbitals brings, so the crystal may be unstable against one.", "The hull is built from a list of measured and predicted phases of these elements, in the same method. Most of those were relaxed by a learned potential and then loosely by DFT, which in a few left the potential's cell as it was.", "In our tests the cohesive energies of 22 transition metals missed by 0.4 eV per atom on average, and a compound carries its elements' errors in proportion.", "The states at the Fermi level are averaged over about 0.1 eV.", "The formation energy is relative to double hcp La, fcc Pd (ferromagnetic in r²SCAN, unlike the real metal; the moments lower that metal by about 10 meV per Pd atom) and diamond Ge."], "caution": "Some of these results are doubtful; see the notes after them.", "values": {"formation_energy_eV_per_atom": -0.908, "energy_above_hull_meV_per_atom": 41, "cohesive_energy_eV_per_atom": 4.9, "band_gap_eV": 0.0, "states_at_fermi_level_per_eV_per_atom": 0.24, "unenhanced_sommerfeld_coefficient_mJ_per_K2_per_mol_of_atoms": 0.57, "density_g_per_cm3": 8.27, "volume_Å3_per_atom": 22.63, "magnetic_order": "none", "dimensions_of_bonding": 3, "is_polar": false, "nearest_neighbours_Å": {"Pd–Ge": 2.74, "La–Pd": 2.97}, "neighbours": {"La": "6 Pd at 2.97 to 3.22 Å, 4 Ge at 3.25 to 3.55 Å and 5 La (2 at 3.57, 1 at 3.75 and 2 at 3.81 Å)", "Pd": "2 Ge at 2.74 and 2.81 Å, 2 Pd at 2.76 and 2.96 Å and 6 La at 2.97 to 3.22 Å", "Ge": "4 Pd (2 at 2.74 and 2 at 2.81 Å) and 6 La (2 at 3.25, 2 at 3.35 and 2 at 3.42 Å) [2 more La at 3.55 Å]"}, "lowest_mixture_of_other_formulas": [{"formula": "LaPdGe", "space_group": "Pnma", "share_of_atoms": 0.6, "formation_energy_eV_per_atom": -1.019, "structure_is_by_analogy": true}, {"formula": "LaPd", "space_group": "Cmcm", "share_of_atoms": 0.4, "formation_energy_eV_per_atom": -0.844, "structure_is_from": "the Materials Project"}], "energy_above_that_mixture_meV_per_atom": 41}, "structure": {"cell": {"a": 9.962, "b": 5.626, "c": 8.417, "beta": 106.32}, "sites": [["La", "8f", 0.1504, 0.1513, 0.1514], ["Pd", "8f", 0.129, 0.3724, 0.4954], ["Ge", "4e", 0, 0.6837, 0.25]], "relaxed_in": "r²SCAN", "before_relaxation": {"source": "a calculated one from the Alexandria database", "space_group": "C2/c", "cell": {"a": 10.032, "b": 5.652, "c": 8.393, "beta": 105.82}, "sites": [["La", "8f", 0.15, 0.1494, 0.1512], ["Pd", "8f", 0.1293, 0.3733, 0.4948], ["Ge", "4e", 0, 0.6828, 0.25]]}}, "notes_on_the_results": {"notes": ["Learned potentials relaxed some other structures of this formula and put them higher, and DFT didn't calculate them, so one may still be lower. The nearest is in space group P4/mbm, and is estimated to lie about 45 meV per atom higher.", "The relaxed crystal is itself among the listed phases, one from Alexandria.", "No lower state came from starting with parallel spins.", "It has no gap, as the valence and conduction bands overlap, by at least 0.46 eV."]}, "run_times": {"relaxation_and_ground_state": ["The learned potential PET-MAD, first guess at the structure, which DFT may not use (10 atoms): 10 s on 4 vCPUs (AMD EPYC).", "r²SCAN single point, 2 runs (10 atoms): 17 s (192 k-points, light settings) and 22 s (48 k-points, spin-polarised) on 4 vCPUs (AMD EPYC).", "r²SCAN single point, 3 runs (10 atoms): from 11 s (192 k-points, spin-polarised, light settings) to 13 s (405 k-points) on 16 vCPUs (AMD EPYC), summing to 36 s.", "r²SCAN relaxation (10 atoms, 192 k-points, 5 steps): 17 s on 16 vCPUs (AMD EPYC).", "r²SCAN single point with band energies, 3 runs (10 atoms, 200 k-points): from 10 s (bands at 43 k-points) to 20 s (bands at 297 k-points) on 16 vCPUs (AMD EPYC), summing to 40 s.", "Together these used 28 vCPU-minutes."]}}